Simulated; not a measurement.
{"formula": "FeCoAl2", "space_group": "I4/mmm", "property": "phonon-limited electrical resistivity", "method": {"name": "An attempt at harmonic phonons and their coupling to the electrons by linear response in r²SCAN, without spin–orbit coupling, and then at the Boltzmann equation, whose result our own script scales to the converged plasma energy", "program": "dft", "known_error": "In our tests it gave 0.35 to 1.6 times the measured resistivities of 37 compounds, and typically 0.85 times."}, "notes": ["The remaining notes are on the crystal's structure and ground state.", "r²SCAN puts the magnetic metals Cr, Fe and Co too low in energy beside many of their compounds, so one that has been made can seem unstable, most of all where that element is among its competing phases.", "r²SCAN can give a metal moments that are too large, or that the real one lacks, and can choose the wrong order."], "caution": "Some of these results are doubtful; see the notes after them.", "values": {"resistivity_300K_microohm_cm": null}, "structure": {"cell": {"a": 3.921, "c": 6.2}, "sites": [["Fe", "2a", 0, 0, 0], ["Co", "2b", 0, 0, 0.5], ["Al", "4d", 0, 0.5, 0.25]], "relaxed_in": "r²SCAN", "starting_structure": "a calculated one from the Open Quantum Materials Database"}, "ground_state": {"method": "r²SCAN", "program": "dft", "energy_above_hull_meV_per_atom": 25, "magnetic_order": "antiferromagnetic"}, "notes_on_the_results": {"notes": ["No value is given. The ground state has moments, which a run in PBEsol didn't keep, and this calculation is of the crystal without them.", "The run's numbers follow all the same. They may be far off.", "The DFT code relaxed the crystal again in r²SCAN, where its volume is 4.7% smaller, its cell's proportions change by 12% and its space group becomes Fm-3m. Linear response gave its harmonic phonons and their coupling to the electrons, on a mesh that stands for a supercell 12 Å wide. The electrons' smearing of 0.4 eV, with which the phonons were calculated, can hide a weak charge-density wave. For the sums over the Fermi surface, the phonons and their coupling were interpolated onto a much denser mesh.", "By the Boltzmann equation, phonons give a perfect crystal 4.42 μΩ cm at 300 K.", "Carriers, in r²SCAN: a plasma energy of 5.19 eV, 0.43 states per eV per atom at the Fermi level, and a root mean square speed of 0.52 × 10⁶ m/s.", "Scattering: λ = 0.11, and λ_tr = 0.11 with each collision counted by how much it turns the current. Half of λ_tr comes from phonons under 27.8 meV. The lifetime, by Drude's formula, is 41.1 fs.", "In μΩ cm, the resistivity is 1207 λ_tr over the square of the plasma energy in eV, times 0.88 for how fully 300 K excites the phonons, and times 1.06 for the rest: the current favours the states that scatter least, and the bands change within kT of the Fermi level. With only the temperature and the phonons' excitation changed, as in Ziman's formula, it rises by 0.413% per K at 300 K, and falls to 0.34 μΩ cm at 77 K, where that formula errs high. Half of the resistivity at 77 K comes from phonons under 24.7 meV.", "The mean free path, weighted by the current, is 25.8 nm. A square wire 8 nm wide along an edge of the cubic cell would have 11.1 μΩ cm, if its walls scatter every electron diffusely. Wires in other directions may differ: in our two tests on cubic metals, they gave up to 7% more in NiAl, and about twice as much in ReO₃.", "By Drude's formula, the resistivity is scaled from the plasma energy on the Fermi surface's mesh to the converged one. The mean free path isn't scaled, and its change with the mesh isn't given. With an eighth of the points on the mesh for the Fermi surface, the resistivity comes out 1% lower, and the wire's differs by 1%. The full mesh's density of states is within 3% of the converged one. The phonons' own mesh wasn't refined. The phonons were calculated directly at none of the wavevectors that would double the primitive cell, so an instability there could be missed.", "The remaining notes are on the crystal's structure and ground state.", "The crystal's relaxation began in space group Fm-3m with 4 atoms in the primitive cell, and didn't keep that symmetry.", "Another structure of this formula, one built by analogy with a form of CoNiAl₂, in space group P4/mmm, lies 10 meV per atom below the crystal.", "Against the structure on which the magnetic orders were first compared, the lowest one's relaxation strains the crystal by up to 8.7%."]}, "run_times": {"this_property": ["r²SCAN single point (4 atoms, 200 k-points): 5 s on 4 vCPUs (Intel Xeon).", "r²SCAN relaxation, 3 runs (4 atoms): from 6 s (9×9×9 k-mesh, 4 steps) to 12 s (17×17×17 k-mesh, 4 steps) on 4 vCPUs (Intel Xeon), summing to 27 s.", "r²SCAN DFPT electron–phonon coupling with its ground state, Boltzmann resistivity and Eliashberg equations (4 atoms, 9×9×9 k-mesh, 3×3×3 q-mesh, 24×24×24 fine k- and q-mesh): 7.2 min on 16 vCPUs (Intel Xeon).", "Together these used 2.0 vCPU-hours."]}}